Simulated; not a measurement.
{"material": "amorphous Mg₀.₆La₀.₄O₁.₂ on monolayer MoS₂", "family": "amorphous insulators on monolayer channels", "design": {"channel": "MoS2", "host": "Mg", "guest": "La", "share": 0.4, "nitrogen": 0}, "what": "one periodic stack of amorphous Mg₀.₆La₀.₄O₁.₂ and monolayer MoS₂, with two interfaces", "formula": "La22Mg33Mo12H8O70S24", "method": "A stack is periodic, with one perfect trigonal prismatic sheet of 12 formula units between the two faces of a film of the insulator. The film was melted and quenched alone by the learned potential PET-MAD, with every mass set to 25 u, and four hydrogens on each face, which extra anions balance (two H₂O in an oxide). Restraints kept it within 21 Å, the anions apart, and each hydrogen on an anion near its face. That potential, with D3's dispersion, laid the sheet on the film and set the stack's height. Then r²SCAN+rVV10 relaxed its atoms for up to about eight steps at Γ, and r²SCAN at one other k-point lined up the sheet and the film's middle by the potentials at their atoms. The insulator's edges are medians over 6 cells of the glass alone, which PET-MAD quenched and r²SCAN relaxed. They are from PBE0 with 1/ε∞ of exact exchange, in one snapshot of PET-MAD's zero-point and 300 K vibrations. The sheet is cut from the 2H crystal, as r²SCAN+rVV10 relaxes that. Its edges are the free sheet's in HSE06, each moved as spin–orbit coupling moves r²SCAN's. The code is our DFT code, but for the crystal, the spin–orbit shifts and the glass's ε∞, which are VASP's.", "check_against_measurements": {"summary": "This method failed its check, against 20 barriers for holes by photoemission on MoS₂ and WS₂ of one or more layers. A change of insulator was 1.31 eV off (root mean square), where 0.5 was allowed and predicting no change gives 1.28. The values were 1.0 eV off, and the worst, one each of TiO₂ and ZnO, 2.5 eV. Three changes of channel on silica were 0.95 eV off, against 0.57. Six conduction edges by internal photoemission were from 0.4 eV too low to 1.4 eV too high. These figures are from before hydrogen was tethered to the anions in the melt. The channel's gap, which the barrier for electrons subtracts, is unchecked, as are the density, the permittivity and the bonds.", "properties": {}}, "caveats": ["The barriers rest on the dipoles of the film's faces, which the potential and the assumed amount of hydrogen set, and the standard errors leave that out. The potential feels no long-range field, and nothing keeps a film unpolarised. So a stack's barriers are for the film's middle, between faces whose own can differ by 2 eV. An insulator that is grown on a sheet may meet it quite differently, and its screening of the sheet's gap isn't included.", "A stack has a gap if r²SCAN gives it over 0.3 eV at its one k-point. The others are averaged in, and the mean is unsound if they are the majority.", "By our own rule, a cell is partly crystallised if its cations' strongest Bragg peak is over half a perfect crystal's. Glassy ones have 0.15 to 0.4 of it, and some lie between.", "The hybrid's gaps of these glasses can miss those of real films by about 2 eV either way. Silica's is 9.9 eV against a measured 8.9 (Afanas'ev and Stesmans, 2000).", "The quick quench leaves defects in some films, such as molecules of water, or silicon with under four anions."], "this_stack": {"electron_barrier_ev": 3.912, "hole_barrier_ev": -0.603, "r2scan_gap_at_one_k_point_ev": 0.109}, "mean_of_all_stacks": {"electron_barrier_ev": 3.399, "hole_barrier_ev": -0.094, "percent_with_a_gap": 87.5}, "partly_crystallised": false, "strongest_bragg_peak_of_the_cations": 0.186, "closest_pair_across_without_hydrogen": {"atoms": "S–O", "angstrom": 2.72}, "hydrogens_on_no_anion": 0, "oxygens_with_two_or_more_hydrogens": 0, "quench_ps": 15.3, "structure_from_learned_potential": {"lattice_angstrom": [[11.0, 0.0, 0.0], [-5.5, 9.526, 0.0], [0.0, 0.0, 25.41]], "sites_fractional": [["Mo", 0.1775, 0.667, 0.0586], ["S", 0.8422, 0.3343, 0.9976], ["S", 0.844, 0.3324, 0.1196], ["Mo", 0.3439, 0.9994, 0.0586], ["S", 0.0103, 0.6652, 0.9976], ["S", 0.0111, 0.6659, 0.1203], ["Mo", 0.1788, 0.1661, 0.0572], ["S", 0.8452, 0.8289, 0.9982], ["S", 0.8436, 0.8368, 0.1174], ["Mo", 0.3446, 0.4984, 0.0578], ["S", 0.0115, 0.1658, 0.9959], ["S", 0.0094, 0.1648, 0.1162], ["Mo", 0.5092, 0.8335, 0.058], ["S", 0.1782, 0.5009, 0.997], ["S", 0.1772, 0.498, 0.1189], ["Mo", 0.51, 0.3318, 0.0584], ["S", 0.1777, 0.9986, 0.9967], ["S", 0.1778, 0.0011, 0.1197], ["Mo", 0.6757, 0.6641, 0.0583], ["S", 0.3453, 0.3327, 0.9964], ["S", 0.3424, 0.3316, 0.1191], ["Mo", 0.8415, 0.9995, 0.0565], ["S", 0.511, 0.6668, 0.9967], ["S", 0.5097, 0.6669, 0.1188], ["Mo", 0.6754, 0.1663, 0.0587], ["S", 0.3427, 0.8328, 0.9973], ["S", 0.3442, 0.8329, 0.1199], ["Mo", 0.8432, 0.4995, 0.0591], ["S", 0.5096, 0.1657, 0.9974], ["S", 0.51, 0.166, 0.1199], ["Mo", 0.0128, 0.8327, 0.0588], ["S", 0.6773, 0.4985, 0.9973], ["S", 0.676, 0.4987, 0.1198], ["Mo", 0.0094, 0.3327, 0.0573], ["S", 0.6736, 0.0007, 0.9969], ["S", 0.6767, 0.9994, 0.1191], ["La", 0.0157, 0.0916, 0.8446], ["O", 0.5771, 0.8588, 0.4219], ["O", 0.6881, 0.0389, 0.5255], ["O", 0.4383, 0.4832, 0.7606], ["O", 0.5717, 0.4684, 0.8528], ["La", 0.2697, 0.1796, 0.3781], ["O", 0.6739, 0.7651, 0.7339], ["O", 0.8396, 0.5288, 0.5317], ["O", 0.6517, 0.6333, 0.6228], ["O", 0.3046, 0.2226, 0.7189], ["Mg", 0.3317, 0.7201, 0.5172], ["La", 0.0203, 0.7352, 0.3639], ["O", 0.9332, 0.9388, 0.6671], ["La", 0.8088, 0.0339, 0.7165], ["Mg", 0.466, 0.6985, 0.7496], ["La", 0.8308, 0.6979, 0.6917], ["Mg", 0.9473, 0.4631, 0.73], ["O", 0.1522, 0.3105, 0.4211], ["La", 0.5183, 0.0915, 0.3217], ["Mg", 0.9428, 0.2111, 0.404], ["Mg", 0.9856, 0.5486, 0.5971], ["O", 0.772, 0.9123, 0.8966], ["Mg", 0.5013, 0.4999, 0.679], ["O", 0.2079, 0.0659, 0.6081], ["Mg", 0.8691, 0.1576, 0.29], ["La", 0.0258, 0.9629, 0.2545], ["O", 0.9616, 0.7057, 0.6191], ["O", 0.8258, 0.7333, 0.4197], ["Mg", 0.9786, 0.6417, 0.2446], ["O", 0.3825, 0.9263, 0.5063], ["O", 0.5516, 0.222, 0.6042], ["Mg", 0.3939, 0.7333, 0.3883], ["O", 0.8782, 0.2183, 0.8833], ["O", 0.042, 0.1361, 0.7601], ["O", 0.3135, 0.8434, 0.6388], ["Mg", 0.5699, 0.7527, 0.6368], ["O", 0.0673, 0.5157, 0.6652], ["O", 0.8562, 0.7229, 0.2234], ["La", 0.5182, 0.9874, 0.5902], ["Mg", 0.8575, 0.3899, 0.3372], ["O", 0.1261, 0.5908, 0.2436], ["O", 0.4158, 0.0912, 0.4069], ["Mg", 0.8748, 0.1977, 0.5344], ["O", 0.0246, 0.1646, 0.5531], ["Mg", 0.1987, 0.2738, 0.594], ["Mg", 0.0912, 0.1738, 0.4814], ["La", 0.5887, 0.779, 0.2489], ["Mg", 0.1535, 0.473, 0.3798], ["O", 0.8896, 0.8552, 0.5376], ["O", 0.8071, 0.9565, 0.2747], ["La", 0.4941, 0.2936, 0.7681], ["Mg", 0.3902, 0.2055, 0.6511], ["Mg", 0.66, 0.2667, 0.6727], ["O", 0.9045, 0.6025, 0.7585], ["O", 0.1798, 0.0577, 0.4652], ["O", 0.6734, 0.3336, 0.3719], ["O", 0.041, 0.9842, 0.3418], ["O", 0.2826, 0.8261, 0.3679], ["La", 0.0252, 0.5338, 0.48], ["O", 0.4123, 0.2215, 0.3037], ["La", 0.6714, 0.484, 0.4453], ["Mg", 0.2638, 0.7573, 0.2916], ["O", 0.6143, 0.5897, 0.5112], ["O", 0.8643, 0.3292, 0.5851], ["La", 0.1083, 0.7698, 0.7936], ["O", 0.0836, 0.2452, 0.6583], ["La", 0.3624, 0.1559, 0.5242], ["Mg", 0.961, 0.3167, 0.6449], ["Mg", 0.4754, 0.5203, 0.5667], ["O", 0.31, 0.3444, 0.5202], ["Mg", 0.1159, 0.0618, 0.7032], ["O", 0.4541, 0.5112, 0.2388], ["Mg", 0.3932, 0.8014, 0.8404], ["O", 0.4565, 0.4178, 0.4028], ["O", 0.8498, 0.5517, 0.3043], ["O", 0.8241, 0.27, 0.7024], ["La", 0.1967, 0.373, 0.7329], ["Mg", 0.4085, 0.4914, 0.8374], ["O", 0.6244, 0.6875, 0.3211], ["Mg", 0.7066, 0.0348, 0.8669], ["La", 0.6818, 0.8298, 0.4989], ["O", 0.3891, 0.3749, 0.6218], ["O", 0.8812, 0.283, 0.4657], ["O", 0.4659, 0.8817, 0.2743], ["O", 0.4873, 0.6926, 0.8329], ["O", 0.164, 0.6034, 0.56], ["La", 0.5989, 0.4665, 0.3124], ["La", 0.093, 0.4656, 0.8677], ["O", 0.6287, 0.4216, 0.7004], ["O", 0.0732, 0.4633, 0.7828], ["O", 0.4763, 0.7233, 0.5648], ["Mg", 0.8005, 0.6652, 0.5659], ["O", 0.9096, 0.0318, 0.4446], ["O", 0.0035, 0.5205, 0.3902], ["O", 0.1601, 0.9035, 0.7143], ["Mg", 0.1487, 0.8666, 0.6358], ["La", 0.7258, 0.7492, 0.8236], ["Mg", 0.9861, 0.8775, 0.4688], ["Mg", 0.2796, 0.9083, 0.439], ["O", 0.7801, 0.993, 0.8054], ["La", 0.6348, 0.1134, 0.4439], ["La", 0.1951, 0.4441, 0.2603], ["O", 0.0164, 0.323, 0.33], ["O", 0.1984, 0.6989, 0.8643], ["O", 0.0317, 0.1989, 0.2364], ["O", 0.1193, 0.8233, 0.2761], ["Mg", 0.2576, 0.6429, 0.6343], ["O", 0.5895, 0.2708, 0.4945], ["O", 0.2995, 0.5952, 0.3297], ["O", 0.3982, 0.618, 0.6768], ["O", 0.7602, 0.1117, 0.362], ["O", 0.9765, 0.8698, 0.827], ["O", 0.6471, 0.9492, 0.6482], ["Mg", 0.9889, 0.996, 0.593], ["O", 0.2139, 0.3508, 0.848], ["O", 0.2889, 0.6045, 0.4497], ["Mg", 0.7074, 0.3392, 0.5555], ["O", 0.7536, 0.2449, 0.2705], ["O", 0.0839, 0.7673, 0.4544], ["Mg", 0.3589, 0.9265, 0.7103], ["Mg", 0.3353, 0.45, 0.4542], ["O", 0.5139, 0.9932, 0.8699], ["La", 0.7804, 0.8915, 0.369], ["O", 0.3643, 0.8088, 0.7649], ["O", 0.4883, 0.1265, 0.707], ["H", 0.8199, 0.7081, 0.1883], ["H", 0.4507, 0.4644, 0.2063], ["H", 0.7588, 0.281, 0.2357], ["H", 0.0038, 0.1857, 0.1999], ["H", 0.7662, 0.882, 0.9323], ["H", 0.877, 0.2214, 0.9213], ["H", 0.482, 0.0105, 0.9028], ["H", 0.5928, 0.4481, 0.8873]]}, "structure_after_r2scan": {"lattice_angstrom": [[11.0, 0.0, 0.0], [-5.5, 9.526, 0.0], [0.0, 0.0, 25.41]], "sites_fractional": [["Mo", 0.2398, 0.7052, 0.0593], ["S", 0.9072, 0.3752, 0.9976], ["S", 0.9091, 0.373, 0.1201], ["Mo", 0.4077, 0.0387, 0.0589], ["S", 0.0745, 0.7058, 0.9973], ["S", 0.074, 0.7069, 0.1209], ["Mo", 0.2415, 0.2053, 0.0565], ["S", 0.91, 0.872, 0.9965], ["S", 0.9087, 0.8772, 0.1187], ["Mo", 0.4062, 0.5372, 0.0584], ["S", 0.0746, 0.2065, 0.9949], ["S", 0.0755, 0.2054, 0.1167], ["Mo", 0.5729, 0.8725, 0.0592], ["S", 0.2415, 0.5409, 0.9967], ["S", 0.2402, 0.5371, 0.1203], ["Mo", 0.5745, 0.3723, 0.0577], ["S", 0.2416, 0.0369, 0.9965], ["S", 0.2409, 0.0406, 0.1198], ["Mo", 0.7425, 0.7071, 0.0585], ["S", 0.4087, 0.3732, 0.9958], ["S", 0.4064, 0.3697, 0.1185], ["Mo", 0.9071, 0.0395, 0.0564], ["S", 0.5727, 0.7049, 0.9983], ["S", 0.5741, 0.7049, 0.1199], ["Mo", 0.7403, 0.2065, 0.0588], ["S", 0.4057, 0.8708, 0.9979], ["S", 0.4065, 0.8719, 0.121], ["Mo", 0.9083, 0.5412, 0.0593], ["S", 0.5738, 0.2047, 0.9969], ["S", 0.5744, 0.2066, 0.1202], ["Mo", 0.0744, 0.8723, 0.0587], ["S", 0.7424, 0.5407, 0.9969], ["S", 0.7393, 0.5386, 0.1196], ["Mo", 0.075, 0.3734, 0.0576], ["S", 0.7369, 0.0389, 0.9975], ["S", 0.7424, 0.0397, 0.1199], ["La", 0.007, 0.0794, 0.8439], ["O", 0.5601, 0.8504, 0.4209], ["O", 0.6708, 0.0283, 0.5258], ["O", 0.427, 0.4747, 0.7613], ["O", 0.5602, 0.4538, 0.8538], ["La", 0.2481, 0.1706, 0.3789], ["O", 0.6611, 0.7556, 0.7351], ["O", 0.8206, 0.5147, 0.5319], ["O", 0.6323, 0.6218, 0.6221], ["O", 0.2929, 0.2191, 0.7164], ["Mg", 0.3124, 0.7081, 0.5168], ["La", 0.9978, 0.7244, 0.3636], ["O", 0.9198, 0.9325, 0.6682], ["La", 0.7926, 0.0195, 0.7175], ["Mg", 0.4537, 0.6835, 0.7499], ["La", 0.8123, 0.6856, 0.6901], ["Mg", 0.9225, 0.4509, 0.7332], ["O", 0.1328, 0.3024, 0.4188], ["La", 0.5011, 0.0935, 0.319], ["Mg", 0.9233, 0.203, 0.4051], ["Mg", 0.9642, 0.537, 0.5976], ["O", 0.7521, 0.8843, 0.9029], ["Mg", 0.4811, 0.4792, 0.6747], ["O", 0.19, 0.0483, 0.6101], ["Mg", 0.8511, 0.1501, 0.2888], ["La", 0.0163, 0.9603, 0.2551], ["O", 0.9446, 0.6982, 0.6178], ["O", 0.8062, 0.7243, 0.4178], ["Mg", 0.9691, 0.6361, 0.2426], ["O", 0.3661, 0.9145, 0.5047], ["O", 0.5326, 0.2027, 0.6032], ["Mg", 0.3758, 0.7276, 0.3885], ["O", 0.867, 0.2004, 0.887], ["O", 0.0319, 0.127, 0.7605], ["O", 0.2957, 0.8266, 0.6407], ["Mg", 0.5494, 0.7396, 0.6368], ["O", 0.0428, 0.509, 0.6677], ["O", 0.8714, 0.7272, 0.2084], ["La", 0.4962, 0.9707, 0.5897], ["Mg", 0.8351, 0.3817, 0.3343], ["O", 0.1187, 0.5903, 0.2343], ["O", 0.397, 0.078, 0.4024], ["Mg", 0.8568, 0.1868, 0.5363], ["O", 0.007, 0.1516, 0.5541], ["Mg", 0.1798, 0.2705, 0.5943], ["Mg", 0.0771, 0.1687, 0.482], ["La", 0.5652, 0.7765, 0.2493], ["Mg", 0.1328, 0.4671, 0.3779], ["O", 0.8714, 0.8439, 0.537], ["O", 0.7913, 0.9478, 0.2709], ["La", 0.4861, 0.2887, 0.7658], ["Mg", 0.3743, 0.1888, 0.6511], ["Mg", 0.6454, 0.2489, 0.6712], ["O", 0.8768, 0.5908, 0.7619], ["O", 0.1658, 0.049, 0.4652], ["O", 0.6503, 0.3258, 0.3683], ["O", 0.0225, 0.9761, 0.341], ["O", 0.2588, 0.8136, 0.3688], ["La", 0.0074, 0.5247, 0.48], ["O", 0.3834, 0.2171, 0.3013], ["La", 0.6577, 0.4745, 0.4456], ["Mg", 0.2477, 0.7534, 0.2908], ["O", 0.5973, 0.5785, 0.51], ["O", 0.842, 0.3149, 0.5882], ["La", 0.091, 0.7492, 0.794], ["O", 0.0753, 0.2494, 0.6591], ["La", 0.3442, 0.155, 0.5282], ["Mg", 0.9434, 0.3097, 0.6479], ["Mg", 0.4565, 0.5117, 0.5643], ["O", 0.2842, 0.3365, 0.5176], ["Mg", 0.1051, 0.0502, 0.7045], ["O", 0.4396, 0.5097, 0.2351], ["Mg", 0.3814, 0.7864, 0.8418], ["O", 0.4396, 0.4123, 0.4009], ["O", 0.8278, 0.5435, 0.2981], ["O", 0.8072, 0.2561, 0.706], ["La", 0.183, 0.366, 0.7346], ["Mg", 0.3992, 0.4798, 0.8382], ["O", 0.6034, 0.6843, 0.3192], ["Mg", 0.6976, 0.014, 0.8706], ["La", 0.6661, 0.8208, 0.4987], ["O", 0.3769, 0.3543, 0.6154], ["O", 0.8623, 0.2742, 0.4673], ["O", 0.4469, 0.8823, 0.2727], ["O", 0.4784, 0.6808, 0.8357], ["O", 0.1445, 0.5888, 0.5607], ["La", 0.5706, 0.459, 0.315], ["La", 0.0808, 0.4537, 0.8701], ["O", 0.6152, 0.4086, 0.6963], ["O", 0.0556, 0.4644, 0.7866], ["O", 0.4594, 0.7122, 0.5636], ["Mg", 0.7813, 0.6528, 0.5648], ["O", 0.8941, 0.0234, 0.4444], ["O", 0.9771, 0.5082, 0.3887], ["O", 0.1454, 0.8897, 0.7168], ["Mg", 0.1327, 0.8517, 0.6376], ["La", 0.7177, 0.7343, 0.8227], ["Mg", 0.9685, 0.8711, 0.4683], ["Mg", 0.2569, 0.9023, 0.4405], ["O", 0.7753, 0.9779, 0.8092], ["La", 0.6125, 0.0978, 0.4445], ["La", 0.1763, 0.4366, 0.2586], ["O", 0.0023, 0.3213, 0.3254], ["O", 0.1891, 0.6888, 0.8694], ["O", 0.0105, 0.1906, 0.2323], ["O", 0.1045, 0.8153, 0.2758], ["Mg", 0.2343, 0.6259, 0.6359], ["O", 0.5674, 0.2597, 0.4936], ["O", 0.2795, 0.5926, 0.3271], ["O", 0.3779, 0.5978, 0.6763], ["O", 0.7465, 0.1077, 0.3606], ["O", 0.9698, 0.8578, 0.8306], ["O", 0.6258, 0.9355, 0.6507], ["Mg", 0.9742, 0.981, 0.5931], ["O", 0.203, 0.3425, 0.8498], ["O", 0.2674, 0.5951, 0.4478], ["Mg", 0.6879, 0.3239, 0.555], ["O", 0.7357, 0.2367, 0.2677], ["O", 0.061, 0.7561, 0.4541], ["Mg", 0.3457, 0.9125, 0.7119], ["Mg", 0.3171, 0.4433, 0.4518], ["O", 0.507, 0.9762, 0.8727], ["La", 0.7631, 0.8858, 0.3682], ["O", 0.3498, 0.7924, 0.7665], ["O", 0.4717, 0.1135, 0.707], ["H", 0.7716, 0.6667, 0.2116], ["H", 0.4333, 0.4509, 0.2059], ["H", 0.7462, 0.2843, 0.2349], ["H", 0.9629, 0.1658, 0.1989], ["H", 0.7069, 0.8246, 0.9327], ["H", 0.8669, 0.2093, 0.9248], ["H", 0.4679, 0.0009, 0.9017], ["H", 0.5824, 0.428, 0.8871]]}, "definitions": "The barrier for holes is the channel's valence edge less the insulator's, and that for electrons is the insulator's conduction edge less the channel's. By our own rule, the glass's valence edge passes over one filled level for every 20 anions, which in oxides usually puts it 0.2 to 0.7 eV under the highest, and with nitrogen can put it further. Its conduction edge passes over up to as many empty levels that are spread over fewer than ten atoms.", "run_times": ["r²SCAN and HSE06 on the channel in our DFT code, 2 runs (3 to 12 atoms): 8 to 30 s each on 16 vCPUs (AMD EPYC, Intel Xeon).", "melt, quench and vibrations of the glass with PET-MAD, 6 runs (110 atoms): 2,169 to 2,348 s each on 4 vCPUs (AMD EPYC).", "r²SCAN relaxation of the glass in our DFT code, 6 runs (110 atoms): 108 to 551 s each on 16 vCPUs (AMD EPYC).", "levels of the glass in our DFT code, once with HSE06 and twice with dielectric-dependent PBE0, 6 runs (110 atoms): 311 to 497 s each on 16 vCPUs (AMD EPYC).", "melt and quench of the film with PET-MAD, 16 runs (133 atoms): 768 to 2,721 s each on 4 vCPUs (AMD EPYC, Intel Xeon).", "relaxation of the sheet on the film with PET-MAD and D3, 16 runs (169 atoms): 259 to 857 s each on 4 vCPUs (AMD EPYC, Intel Xeon).", "r²SCAN+rVV10 relaxation of the stack in our DFT code, 16 runs (169 atoms): 80 to 221 s each on 16 vCPUs (AMD EPYC, Intel Xeon)."]}